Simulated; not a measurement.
{"formula": "Cu2ZnSiS4", "space_group": "Pmn2_1", "property": "point defect", "of": {"defect": "S vacancy", "site": ["S", "4b", 0.2371, 0.8341, 0.8712]}, "method": {"name": "HSE06 supercell at one k-point, with the atoms held where r²SCAN left them after a search in PBEsol, and corrected for its size", "program": "VASP 6.6.1, with our DFT code for the band gap and the permittivities, and pydefect 0.10.1 for the correction", "known_error": "Seven anion vacancies' levels were 0.5 eV from measured ones on average."}, "notes": ["Only the nearest neighbours are listed, so longer bonds may be left out.", "The remaining notes are on the crystal's structure and ground state.", "r²SCAN puts Cu's and Ag's filled d levels too high, so such a compound's gap is typically 0.6 to 1.1 eV too narrow, and can close."], "caution": "Some of these results are doubtful; see the notes after them.", "values": {"host_band_gap_eV": 2.67, "stable_charges": [2, 0, -1, -2], "further_charges_may_be_stable": true, "transition_levels": [{"charges": "+2/0", "above_valence_band_eV": 0.3, "below_conduction_band_eV": 2.36}, {"charges": "0/-1", "above_valence_band_eV": 1.66, "below_conduction_band_eV": 1.01}, {"charges": "-1/-2", "above_valence_band_eV": 2.03, "below_conduction_band_eV": 0.64}]}, "structure": {"cell": {"a": 7.311, "b": 6.41, "c": 6.116}, "sites": [["Cu", "4b", 0.248, 0.1717, 0], ["Zn", "2a", 0, 0.3483, 0.4908], ["Si", "2a", 0, 0.6702, 0.9897], ["S", "2a", 0, 0.3553, 0.8738], ["S", "2a", 0, 0.6804, 0.3405], ["S", "4b", 0.2371, 0.8341, 0.8712]], "relaxed_in": "r²SCAN", "starting_structure": "a measured one from the Crystallography Open Database"}, "ground_state": {"method": "r²SCAN", "program": "our DFT code", "energy_above_hull_meV_per_atom": 0, "magnetic_order": "none"}, "notes_on_the_results": {"notes": ["Charges from +2 to −2 were calculated, in a supercell of 64 atoms whose images lie 11.5 Å apart. There, at one mean-value k-point, away from Γ, VASP relaxed 15 defect structures with PBEsol, and then, with r²SCAN, the best at each charge that the defect held. A relaxation stops, often at its first step in the second functional, once it is predicted to gain under 4 meV more in the first or 8 meV in the second, and that gain is counted. One that runs out of steps may have up to 50 meV left. The size correction (after Kumagai and Oba) uses a static permittivity of 8.2 to 9.2 by axis. Of three sites it is on the one that is lowest at a charge of +2, by 0.04 and 0.29 eV in PBEsol. Its other charges were started only there, and on another site its levels may differ.", "VASP then ran HSE06 on five of the defect's structures and on the perfect cell, with the atoms held. Those are the states that were stable in r²SCAN or might become so, and the hybrid hasn't tested any other charge. The valence-band top is the perfect cell's highest level, moved by r²SCAN's step from its k-point to the true top, and the gap of 2.7 eV is HSE06's by our DFT code.", "As the Fermi level rises through the gap, the defect's charge seems to go from +2 to 0, then −1, then −2. (+2/0) lies 0.30 eV above the valence-band top and 2.36 eV below the conduction-band bottom. It takes more than one electron at once (negative U), and there the charge +1 lies 0.38 eV higher. (0/−1) lies 1.66 eV above the valence-band top and 1.01 eV below the conduction-band bottom. (−1/−2) lies 2.03 eV above the valence-band top and 0.64 eV below the conduction-band bottom.", "Counting from the valence-band top, the study from r²SCAN's energies, in the same gap, has (+2/0) at 0.42 eV; (0/−1) at 1.54 eV; (−1/−2) at 2.04 eV.", "At a charge of +2, its nearest Si (at first 2.15 Å away) moves about 0.95 Å outwards, its 2 nearest Cu (at first 2.27 to 2.30 Å away) move about 0.65 Å outwards, and its nearest Zn (at first 2.37 Å away) moves about 0.75 Å outwards. At a charge of 0, its nearest Si (at first 2.15 Å away) moves about 0.25 Å inwards, its 2 nearest Cu (at first 2.27 to 2.30 Å away) move about 0.55 Å outwards, and its nearest Zn (at first 2.37 Å away) moves about 0.55 Å inwards. At a charge of −1, with one unpaired electron and 64% of the atoms' spin on two Cu, one Si and one Zn, one Cu atom nearby moves 1.3 Å towards the site, and then has 1 Si at 2.37 Å, 1 Cu at 2.44 Å, 1 Zn at 2.50 Å and 1 S at 2.58 Å, while one other Cu atom moves 0.9 Å. At a charge of −2, one Cu atom nearby moves 1.4 Å towards the site, and then has 1 Si at 2.26 Å, 1 Zn at 2.41 Å, 1 Cu at 2.44 Å and 1 S at 2.60 Å, while one other Cu atom moves 1.0 Å.", "The study in r²SCAN has these doubts, which the hybrid hasn't tested. A separate search, for the crystal's doping limits, found this defect lower, with a formation energy at the valence-band top of 3.62 eV at a charge of −1, though perhaps on another site. So a stable charge or a level may be missing or wrong here.", "HSE06 often makes so wide a gap too narrow, by a few tenths of an eV or, in the widest, by over 2 eV, so levels may lie further from one edge or both than is given, and one just inside the true gap may be missed.", "Another form of this crystal is 2 meV per atom lower, so this one may be unstable to a distortion that this supercell can't hold."]}, "run_times": {"this_property": ["Our DFT code, r²SCAN single point (16 atoms, 36 k-points): 14 s on 4 vCPUs (AMD EPYC).", "Our DFT code, HSE06 single point with band energies (16 atoms, 36 k-points, bands at 1 k-point): 91 s on 16 vCPUs (AMD EPYC).", "Our DFT code, r²SCAN single point with band energies (16 atoms, 64 k-points, bands at 4 k-points): 20 s on 4 vCPUs (AMD EPYC).", "Our DFT code, r²SCAN DFPT Γ-point phonons, permittivity and Born charges with their ground state (16 atoms, 54 k-points, 54-point k-mesh for the density and further k-points of its own for the field's response): 68 s on 16 vCPUs (AMD EPYC).", "pydefect, finite-size charge corrections, 20 runs: 1 to 2 s each on 4 vCPUs, summing to 39 s.", "Its runs, timed or not, include those on the perfect crystal, and the semilocal search for the defect's structures."]}}